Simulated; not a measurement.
{"formula": "Ni4CuSi", "space_group": "C2/m", "property": "optical response and colour of a metal", "method": {"name": "r²SCAN", "program": "dft", "known_error": "In our tests on 21 metals, its reflectance near 633 nm missed the measured one by 4 percentage points in the median, but by 19 to 28 in copper, TiN and AuAl₂, and in an earlier test by 38 in VN."}, "notes": ["The spectrum is that of independent particles, without local fields or spin–orbit coupling. The free electrons' damping isn't calculated, but taken as 0.1 eV. The transitions between bands are smeared by 0.1 eV, and their lifetimes, which would smooth peaks and dips, are left out.", "A reflectance is a flat surface's at normal incidence, and the colour is that of its mirror reflection in daylight. They and ε are means over polarisations. The film is free-standing and has that mean ε, and the sunlight is AM1.5G. The sphere is far smaller than the wavelength, and a value for a range is a mean over photon energy.", "The lowest plasmon is taken as the first energy at which ε₁ rises through zero with an ε₂ under 2, or under 5 if that zero is sharp. The strongest peak of energy loss can lie far higher. Over 8 eV ε₁ often grazes zero, so the plasmon can be many eV wide, and another zero could have counted. Its energy hasn't been tested against measurement."], "values": {"unscreened_plasma_energy_of_free_electrons_eV": 5.0, "least_unscreened_plasma_energy_over_polarisations_eV": 4.68, "polarisation_of_plasmon_and_onset": "in the direction in which the crystal conducts best", "lowest_plasmon_eV": 18.67, "interband_onset_eV": null, "reflectance_percent": {"450 nm": 51, "550 nm": 56, "633 nm": 63, "650 nm": 64}, "permittivity_at_633_nm": {"ε1": -8.9, "ε2": 16}, "interband_ε2": {"0.5 eV": 80, "0.75 eV": 53, "1 eV": 40, "1.25 eV": 30, "1.5 eV": 22, "2 eV": 15, "3 eV": 10, "5 eV": 5.8}, "plasmonic_quality_−ε1/ε2_at_633_nm": 0.54, "colour_CIELAB": {"L*": 80, "a*": 3, "b*": 6, "C*": 6}, "sunlight_absorbed_by_an_opaque_piece_percent": 35, "daylight_through_a_10_nm_film_percent": 30, "width_of_hyperbolic_range_eV": 0.0, "absorption_of_a_small_sphere_in_water_um2_per_um3": {"400 to 700 nm": 21, "700 to 1350 nm": 4.7}, "mean_interband_ε2_from_800_to_2500_nm": 42}, "structure": {"cell": {"a": 8.366, "b": 2.565, "c": 6.459, "beta": 112.82}, "sites": [["Ni", "4i", 0.33, 0, 0.1796], ["Ni", "4i", 0.3468, 0, 0.658], ["Cu", "2a", 0, 0, 0], ["Si", "2c", 0, 0, 0.5]], "relaxed_in": "r²SCAN", "starting_structure": "a calculated one from the Alexandria database"}, "ground_state": {"method": "r²SCAN", "program": "dft", "energy_above_hull_meV_per_atom": 94, "magnetic_order": "none"}, "notes_on_the_results": {"notes": ["The free electrons' plasma energy is 5.00 eV (5.3 along b, 5.0 along a and 4.7 perpendicular to the ab plane). The plasmon is given for light polarised in the direction in which the crystal conducts best. That polarisation's ε₁ first rises through zero at 4.07 eV, but with an ε₂ of 5.5 that is too damped to count as a plasmon. The lowest zero that is sharp, or has little loss, is the plasmon at 18.67 eV.", "Up to 8 eV, the mean ε₂ of the transitions between bands has a local peak of 8.2 at 6.0 eV. For light polarised in the direction in which the crystal conducts best, the ε₂ of the transitions between bands is already over 1 at 0.3 eV, the lowest energy that is looked at, so no onset is given. A clear window, in which it stays under 1 just above the plasmon, is looked for only where the plasmon lies under 5 eV.", "At 633 nm, depending on the polarisation, the reflectance runs from 60 to 67%, a contrast of 7 points.", "Between 0.5 and 5 eV, a small sphere of it in water absorbs with its most prominent peak at 4.01 eV, where its cross-section for each volume is 55 μm² per μm³ and ε is −0.25 + 5.6i for the polarisation that absorbs most. The sphere's plasmon needs ε₁ near −3.5 and a small ε₂.", "From 6.00 eV to 6.63 eV, ε₁ is negative for one polarisation and positive for another, and that is the widest of several such stretches. But to count as hyperbolic it has to be larger in size than ε₂ in both, and no such range is 0.05 eV wide. Within that stretch it comes nearest at 6.52 eV, where ε is −0.84 + 6.6i nearly perpendicular to the ab plane and 1.4 + 10i along b."]}, "run_times": {"this_property": ["r²SCAN single point with independent-particle optics (6 atoms, 972 k-points, 92 bands, k·p interpolation between the k-points): 95 s on 4 vCPUs (AMD EPYC)."]}}